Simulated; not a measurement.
{"formula": "TiCoRhGe", "space_group": "F-43m", "property": "magnetocrystalline anisotropy and orbital moments", "method": {"name": "r²SCAN with spin–orbit coupling, by second variation with a local stand-in for r²SCAN's exchange–correlation kernel in the spins' response", "program": "dft", "known_error": "We haven't tested its orbital moments against measurements."}, "notes": ["Orbital moments are means over a site's atoms, within atomic spheres, in second variation, and positive where parallel to the atom's spin.", "The finest k-mesh has 729 points, with 43 empty bands and a smearing of 0.1 eV.", "The remaining notes are on the crystal's structure and ground state.", "r²SCAN puts the magnetic metals Cr, Fe and Co too low in energy beside many of their compounds, so one that has been made can seem unstable, most of all where that element is among its competing phases.", "r²SCAN can give a metal moments that are too large, or that the real one lacks, and can choose the wrong order."], "values": {"anisotropy_constant_MJ_per_m3": null, "spin_magnetisation_T": 0.43, "orbital_moments_μB": {"spins along a": {"Ti": 0.006, "Co": 0.039, "Rh": 0.008}}}, "structure": {"cell": {"a": 5.991}, "sites": [["Ti", "4a", 0, 0, 0], ["Co", "4c", 0.25, 0.25, 0.25], ["Rh", "4d", 0.75, 0.75, 0.75], ["Ge", "4b", 0.5, 0.5, 0.5]], "relaxed_in": "r²SCAN", "starting_structure": "a calculated one from the Open Quantum Materials Database"}, "ground_state": {"method": "r²SCAN", "program": "dft", "energy_above_hull_meV_per_atom": 34, "magnetic_order": "ferromagnetic"}, "notes_on_the_results": {"notes": ["Spin–orbit coupling is added to the collinear state by second variation. In r²SCAN the spin moments within atomic spheres are Ti 0.07, Co 1.62, Rh 0.33, Ge 0.05 μB.", "The crystal and its order are cubic, so to second order in the coupling no direction is favoured. The fourth-order constant that is left isn't calculated. In a metal it is usually some hundredths of a MJ/m³, but can be much more where an atom has a large orbital moment."]}, "run_times": {"this_property": ["r²SCAN single point with force-theorem magnetic anisotropy (4 atoms, 9×9×9 k-mesh, spin-polarised): 26 s on 4 vCPUs (AMD EPYC)."]}}